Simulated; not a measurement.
{"series": "MoCl5* + BH2* → MoCl4* + BH2Cl*, on the clean faces of conductors", "what_changes": "the face", "about": "These values are gathered from the members' own records, and the series may have further members that aren't given here. A pair of members is compared in the methods that have both. The methods disagree on it if two put it in opposite orders, each by more than any stated margin, and it's otherwise too close to tell if one is within that margin. Signs are counted likewise. A percentage is null where the mean size is within the margin. Agreement between methods doesn't show that they're right.", "quantities": [{"quantity": "the reaction's energy, in eV", "methods_and_checks": ["Plane-wave PAW DFT. rev-vdW-DF2 made the structures and vibrations, from starts that learned potentials proposed, and r²SCAN+rVV10, optB88-vdW and RPBE are single points on those structures. optB88-vdW is close kin to rev-vdW-DF2, so their agreement shows little, and RPBE has no dispersion, so it binds large fragments too weakly. A star marks what is adsorbed. Each fragment is alone in its cell on a clean face, where a film that grows is crowded and rough. Energies are electronic, with no zero-point energy unless they say so. Against 9 binding energies of H, O and small molecules on Ru, Rh and Ir, derived from measurements, the mean absolute error was 0.33 eV (29% of the mean size) in rev-vdW-DF2, 0.49 (43%) in r²SCAN+rVV10, 0.33 (29%) in optB88-vdW and 0.29 (25%) in RPBE. In rev-vdW-DF2, all of them were too strong. RPBE's error is mostly that of NH₃ and two alkanes, which it binds too weakly or not at all. In rev-vdW-DF2, 7 differences between them of over 0.2 eV (0.61 on average) were 25% off, and 100% had the right sign. So rev-vdW-DF2 missed our pass mark (0.2 eV and 25%, with differences under 50% off and 85% right in sign). Trends between faces are barely tested. No measured case had a halogen, a precursor or a large ligand, or was on Mo or a compound. In all 26 whole reactions that were checked against tabulated enthalpies (of metal halides, carbonyls and RuO₄), all four methods put the way from the gaseous precursor to the film too far uphill, by a mean 1.6 to 1.9 eV a molecule (47% to 57% of the mean size). Their spread doesn't show this error, and how it's shared among the steps is unknown."], "members": [{"member": "Mo(110)", "rev-vdW-DF2": -0.43, "r²SCAN+rVV10": -0.28, "optB88-vdW": -0.5, "RPBE": -0.51}, {"member": "Mo(111)", "rev-vdW-DF2": 0.5, "r²SCAN+rVV10": 0.62, "optB88-vdW": 0.29, "RPBE": 0.34}, {"member": "Mo(321)", "rev-vdW-DF2": 0.39, "r²SCAN+rVV10": 0.41, "optB88-vdW": 0.27, "RPBE": 0.19}], "agreement": {"margin": 0.05, "all methods but RPBE": {"on_each_member's_sign": {"agree": 3, "disagree": 0}, "on_each_pair's_order": {"agree": 2, "disagree": 0, "too_close_to_tell": 1}}, "all methods": {"on_each_member's_sign": {"agree": 3, "disagree": 0}, "on_each_pair's_order": {"agree": 2, "disagree": 0, "too_close_to_tell": 1}}, "r²SCAN+rVV10 against rev-vdW-DF2": {"on_each_member's_sign": {"agree": 3, "disagree": 0}, "on_each_pair's_order": {"agree": 3, "disagree": 0}, "mean_difference": 0.0967, "mean_absolute_difference_as_percent_of_the_mean_size": 22.0, "mean_absolute_difference_in_changes_between_members_as_percent_of_their_mean_size": 14.0}, "optB88-vdW against rev-vdW-DF2": {"on_each_member's_sign": {"agree": 3, "disagree": 0}, "on_each_pair's_order": {"agree": 2, "disagree": 0, "too_close_to_tell": 1}, "mean_difference": -0.133, "mean_absolute_difference_as_percent_of_the_mean_size": 30.3, "mean_absolute_difference_in_changes_between_members_as_percent_of_their_mean_size": 15.1}, "RPBE against rev-vdW-DF2": {"on_each_member's_sign": {"agree": 3, "disagree": 0}, "on_each_pair's_order": {"agree": 3, "disagree": 0}, "mean_difference": -0.147, "mean_absolute_difference_as_percent_of_the_mean_size": 33.3, "mean_absolute_difference_in_changes_between_members_as_percent_of_their_mean_size": 12.9}}}]}